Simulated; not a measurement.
{"formula": "Bi6TeO12", "space_group": "R-3", "property": "vacancy", "of": {"defect": "O vacancy", "site": ["O", "18f", 0.0413, 0.1704, 0.8846], "charge": 0}, "method": {"name": "r²SCAN supercell, relaxed in a fixed cell", "program": "dft", "known_error": "In 25 pure metals the vacancy's energy was 0.3 eV from the measured one on average and up to 1.1 eV off, and O's in twelve oxides 0.8 eV and up to 1.9; no alloy or metallic compound was checked, and of magnetic compounds only two oxides, whose O vacancies were 0.3 and 0.9 eV too high."}, "notes": ["It is in a supercell of 76 atoms that repeats every 10.5 Å.", "In the compound the chemical potential of O is at most its element's, and wherever it is lower, the vacancy costs less by as much.", "Only the neutral defect was calculated, though in a crystal with a gap a charged one may cost less.", "An element's sites are numbered in the order in which the structure lists them.", "The values leave out spin–orbit coupling.", "The remaining notes are on the crystal's structure and ground state.", "With spin–orbit coupling a gap in r²SCAN is usually too narrow, so it needn't be nearer the real one than the gap without."], "structure": {"cell": {"a": 10.501, "c": 9.341}, "sites": [["Bi", "18f", 0.046, 0.236, 0.6573], ["Te", "3a", 0, 0, 0], ["O", "18f", 0.0413, 0.1704, 0.8846], ["O", "18f", 0.0386, 0.1999, 0.3895]], "relaxed_in": "r²SCAN", "starting_structure": "a calculated one from the Open Quantum Materials Database"}, "values": {"formation_energy_with_its_atom_put_in_its_element_eV": 2.39, "the_same_with_no_atom_moved_eV": 3.3, "element_as": "O₂ molecules", "change_of_net_moment_muB": 0.0}, "ground_state": {"method": "r²SCAN", "program": "dft", "energy_above_hull_meV_per_atom": 12, "magnetic_order": "none"}, "notes_on_the_results": {"notes": ["Of the sites that DFT relaxed, the cheapest is O1.", "Relaxing moves the nearest atoms: 1 Te by 0.02 Å inwards; 1 Bi by 0.14 Å outwards.", "The crystal's gap in r²SCAN is 2.91 eV, and the vacancy leaves 2.0 electrons in it, about 0.4 eV above the valence band.", "A learned potential (PET-OMat) gave DFT its first guesses, and found no other low minimum by pushing the atoms around this vacancy. Also relaxed: O2, 0.84 eV higher (its largest move is Bi's 0.34 Å, its shortest new contact is Bi–Bi at 3.29 Å and its highest filled level lies about 1.0 eV above the valence band).", "The remaining notes are on the crystal's structure and ground state.", "Without spin–orbit coupling, a wide gap in r²SCAN of an oxide of Bi is typically within about 10% of the measured edge of absorption."]}, "run_times": {"this_property": ["The learned potential PET-OMat, relaxations of a supercell with a vacancy (75 atoms, 2 defect positions): 69 s on 16 vCPUs (AMD EPYC).", "r²SCAN relaxation in a fixed cell, 5 runs (9 k-points): from 47 s (76 atoms, 6 steps) to 60 s (75 atoms, 8 steps) on 16 vCPUs (AMD EPYC), summing to 4.4 min.", "r²SCAN single point, 11 runs (75 atoms): from 26 s (9 k-points) to 53 s (16 k-points) on 16 vCPUs (AMD EPYC), summing to 8.1 min.", "r²SCAN single point, 2 runs (19 atoms): 12 s (4×4×4 k-mesh) and 12 s (36 k-points) on 4 vCPUs (AMD EPYC).", "Together these used 3.7 vCPU-hours.", "Its runs, timed or not, include those on the perfect crystal, but not any shared ones behind its element's energy."]}}